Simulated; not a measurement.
{"material": "amorphous SiO₂/largely crystalline HfO₂ with an oxide layer of 50% In and 50% La, at 10.9×10¹⁴ cations/cm²", "family": "thinner and thicker dipole layers between amorphous silica and largely crystalline hafnia", "design": {"dopant": "In", "codopant": "La", "share": 50, "cations": 12}, "added_cations_1e14_per_cm2": {"In": 5.44, "La": 5.44}, "method": "Learned potentials made this structure. NEP89 quenched the two films, and PET-MAD relaxed them, and then, with every mass set to 25 u, melted the middle of the stack at 5000 K, held it at 3200 K for 4.5 ps, cooled it to 1400 K in 9 ps and then to 100 K, and relaxed it. r²SCAN at 500 eV (PAW, Γ point, dipole correction) then relaxed it for up to 12 steps, towards 0.12 eV/Å. Atoms tagged 0 stayed where the potentials put them, and those tagged 2 moved as one body. The undoped stacks' and crystalline oxides' values were calculated beforehand in the DFT code, with the same PAW files. A threshold shift is the vacuum step of a blank, which is the same stack with a layer of HfO₂, less this stack's. The blank's layer has as many cations as this one. What HSE06 adds to the blank is taken from a blank with eight. No cell was tested for whether bonds still join the silica to the hafnia.", "check_against_measurements": "At this dose the method failed its check. With La, Al and Y, mean shifts from the blank were 0.37 V off, where predicting no shift gives 0.29, though the three came out in the measured order. From the stack with no layer, which wasn't the check's zero, they were 0.20 V off. The measured values were interpolated or scaled from other doses, and the other elements and quantities are unchecked at this one. No measured shift was compared for In. Measured with La alone, in other stacks: −55 mV for each 10¹⁴/cm² (Suarez-Segovia et al., IEEE Electron Device Letters), and −0.35 V from a cap of unknown dose (Sato et al., VLSI Symposium 2008).", "limits": "There is no silicon channel, gate metal or fixed charge, and the layer was put at the interface by hand. The potentials have no explicit long-range electrostatics. PET-MAD's energies favour large dipoles more than r²SCAN's do, so it probably exaggerates differences between layers. The slab's free faces can set its gap. The melt's height is fixed by an assumed volume for each oxide, which the added thickness mostly repeats.", "note": "This is one small glass. Its step scatters from glass to glass by 0.6 to 1.2 V, depending on the layer, so only the mean of many is a prediction. A state's shares are as the DFT code divides it among the atoms, and another division would give other shares.", "zero_of_the_shifts": "The blank only adds HfO₂ to HfO₂, which should shift nothing, yet its vacuum step lies 0.41 ± 0.05 V from that of the stack with no layer, for an unknown cause. So the zero of these shifts is unsure by about that much, and those from the blank were mostly more negative than the measured ones.", "threshold_shift_of_all_cells_V": {"mean": -0.712, "standard_error": 0.066, "cells": 126, "mean_from_the_stack_with_no_layer": -0.309}, "r2SCAN": {"vacuum_step_hafnia_less_silica_eV": -0.749, "slab_gap_eV": 3.01, "highest_filled_state_shares": {"O": 0.95, "Si": 0.0, "Hf": 0.04, "In": 0.0, "La": 0.0}, "lowest_empty_state_shares": {"O": 0.57, "Si": 0.03, "Hf": 0.03, "In": 0.33, "La": 0.04}, "threshold_shift_V": -0.394, "largest_force_left_eV_per_angstrom": 0.186, "dopants": {"In": {"effective_coordination_number": 4.81, "oxygen_bond_angstrom": 2.134, "share_of_its_oxygens_on_Si": 0.22, "share_of_its_oxygens_on_Hf": 0.65}, "La": {"effective_coordination_number": 5.79, "oxygen_bond_angstrom": 2.436, "share_of_its_oxygens_on_Si": 0.34, "share_of_its_oxygens_on_Hf": 0.59}}, "Si_O_Si_bridges": 42, "oxygens_on_one_Si": 12, "O_O_bonds": 0}, "structure_from_the_learned_potentials": {"cell_angstrom": [10.5, 10.5, 31.0], "elements": "O O O O O O Si O Si Si Si O O O O O Si Si Si O O O O O O Si Si Si O O O Si O O O O Si O O O O Si O O O O Si Si O O Si Si O O Si O O O O O Si Si Si Si O O O Si O O O Si O O Hf O O Hf O Hf O O O Hf O Hf O O O O Hf O Hf Hf Hf Hf O O O O O O Hf O O O Hf O Hf O O O O Hf O O Hf Hf O O O Hf O O Hf O Hf O O O Hf Hf O O O Hf Hf O O O O Hf O O In O O O La O O O O In O In In La O In In O La O La O O O O La O O O La", "tags": "101110011011010001010010011000100001011110010000100011110011111001010101211122122221221112212111211211222111121122221212211221122111221221112221111111111111111111111111111111", "positions_angstrom": [[7.862, 2.506, 10.116], [5.072, 6.774, 6.655], [5.877, 4.456, 9.717], [4.098, 6.116, 10.888], [5.444, 9.891, 15.99], [7.881, 7.636, 6.318], [1.552, 8.604, 6.661], [7.582, 8.033, 11.057], [4.298, 4.912, 9.814], [4.148, 9.952, 6.493], [4.109, 3.785, 14.017], [5.286, 9.141, 10.45], [2.979, 3.093, 6.562], [2.938, 7.043, 15.807], [3.766, 5.393, 8.385], [9.77, 1.144, 8.75], [4.413, 2.364, 6.794], [4.63, 9.234, 11.953], [8.202, 1.289, 9.154], [4.921, 7.716, 12.706], [1.189, 4.68, 8.144], [5.832, 3.13, 6.486], [3.008, 9.41, 11.87], [2.469, 7.542, 7.525], [9.342, 5.638, 5.597], [4.051, 6.34, 12.472], [4.059, 2.447, 11.364], [9.357, 4.074, 6.044], [6.7, 7.83, 8.51], [0.802, 9.751, 7.524], [1.075, 6.666, 9.953], [0.252, 5.694, 9.005], [4.373, 0.968, 5.946], [9.897, 6.681, 8.005], [2.63, 5.498, 6.062], [0.506, 8.976, 12.579], [3.447, 0.871, 8.947], [5.676, 2.575, 11.496], [0.822, 9.954, 10.213], [4.839, 5.093, 13.24], [10.072, 3.582, 12.305], [7.42, 2.819, 6.766], [1.883, 1.278, 8.764], [7.596, 4.473, 11.714], [0.444, 3.66, 5.956], [4.423, 2.023, 8.382], [1.805, 4.212, 6.688], [0.62, 0.262, 8.763], [5.037, 3.081, 15.123], [3.784, 10.035, 8.086], [9.432, 7.019, 6.465], [6.34, 7.835, 6.932], [7.852, 0.632, 16.491], [9.649, 5.018, 10.065], [6.798, 8.826, 9.891], [2.602, 6.469, 13.188], [8.34, 2.939, 5.358], [7.462, 1.465, 7.699], [5.406, 10.274, 12.87], [3.703, 1.053, 10.579], [2.27, 6.022, 14.73], [9.239, 4.759, 11.65], [10.354, 5.212, 16.212], [3.541, 6.37, 7.11], [8.438, 3.956, 7.442], [7.639, 10.278, 9.632], [2.795, 9.296, 5.788], [6.738, 3.515, 10.736], [5.598, 9.187, 6.368], [1.231, 0.998, 12.399], [0.24, 7.899, 5.921], [1.471, 10.012, 11.834], [7.805, 3.039, 23.624], [3.025, 1.862, 16.812], [2.374, 6.377, 21.487], [0.664, 1.999, 18.78], [7.804, 10.04, 23.625], [3.966, 1.285, 24.121], [6.421, 4.84, 21.72], [1.301, 6.534, 25.216], [7.848, 1.287, 25.581], [10.333, 6.536, 23.823], [10.332, 3.036, 23.825], [1.054, 2.009, 16.887], [2.596, 4.785, 25.593], [1.301, 3.034, 25.217], [8.245, 8.988, 14.457], [0.878, 9.852, 20.329], [1.283, 1.499, 21.567], [7.848, 4.786, 25.58], [6.555, 3.034, 25.211], [3.8, 4.77, 21.975], [9.218, 4.785, 24.109], [2.599, 3.009, 21.553], [7.585, 9.971, 21.47], [4.944, 8.199, 20.208], [0.155, 1.284, 25.637], [2.897, 4.503, 14.861], [6.557, 1.268, 21.592], [5.409, 1.284, 25.642], [0.783, 10.296, 16.824], [8.895, 8.279, 21.848], [1.301, 10.034, 25.217], [0.154, 4.786, 25.639], [2.555, 6.538, 23.635], [8.937, 4.821, 21.979], [5.012, 2.965, 17.147], [3.69, 6.487, 19.996], [2.453, 10.188, 21.464], [10.331, 10.034, 23.826], [7.982, 1.635, 13.804], [6.299, 9.781, 19.714], [5.079, 10.034, 23.829], [6.555, 6.533, 25.21], [2.596, 1.288, 25.594], [5.408, 8.283, 25.642], [7.633, 3.108, 21.466], [9.218, 1.285, 24.109], [3.788, 1.246, 21.965], [2.553, 3.039, 23.634], [7.806, 6.538, 23.624], [7.65, 6.501, 21.472], [4.953, 8.355, 18.034], [2.596, 8.287, 25.591], [3.968, 8.284, 24.12], [0.935, 6.873, 20.299], [5.038, 4.798, 20.21], [5.408, 4.784, 25.642], [7.847, 8.286, 25.579], [3.705, 3.079, 19.875], [10.17, 1.152, 20.344], [6.648, 9.881, 17.663], [0.154, 8.283, 25.639], [5.079, 3.034, 23.829], [8.7, 6.31, 19.736], [6.555, 10.033, 25.211], [9.219, 8.284, 24.109], [4.808, 4.853, 17.893], [3.416, 8.312, 21.857], [6.307, 8.244, 21.707], [5.08, 6.534, 23.828], [3.966, 4.784, 24.121], [2.553, 10.04, 23.635], [1.359, 4.538, 21.323], [6.723, 0.023, 14.395], [5.303, 1.118, 18.021], [3.564, 2.731, 12.898], [6.293, 3.238, 19.81], [9.974, 7.871, 10.948], [6.399, 6.554, 15.754], [9.978, 6.218, 17.432], [6.94, 3.41, 17.016], [0.678, 4.014, 16.949], [9.429, 9.762, 16.032], [3.479, 3.656, 10.437], [8.24, 2.637, 15.645], [10.048, 1.792, 13.206], [9.957, 8.285, 19.309], [0.691, 5.93, 15.016], [5.108, 1.348, 20.132], [4.639, 6.67, 16.819], [9.05, 2.896, 20.052], [3.366, 10.079, 17.297], [8.218, 8.617, 17.48], [7.372, 6.993, 13.598], [9.012, 1.196, 22.038], [9.28, 6.157, 12.496], [8.919, 4.696, 15.631], [3.664, 10.041, 19.82], [7.557, 5.745, 17.605], [10.24, 1.873, 15.321], [8.783, 10.295, 19.811], [6.193, 6.516, 19.756], [10.42, 4.707, 19.586]]}, "structure_after_r2SCAN": {"cell_angstrom": [10.5, 10.5, 31.0], "elements": "O O O O O O Si O Si Si Si O O O O O Si Si Si O O O O O O Si Si Si O O O Si O O O O Si O O O O Si O O O O Si Si O O Si Si O O Si O O O O O Si Si Si Si O O O Si O O O Si O O Hf O O Hf O Hf O O O Hf O Hf O O O O Hf O Hf Hf Hf Hf O O O O O O Hf O O O Hf O Hf O O O O Hf O O Hf Hf O O O Hf O O Hf O Hf O O O Hf Hf O O O Hf Hf O O O O Hf O O In O O O La O O O O In O In In La O In In O La O La O O O O La O O O La", "tags": "101110011011010001010010011000100001011110010000100011110011111001010101211122122221221112212111211211222111121122221212211221122111221221112221111111111111111111111111111111", "positions_angstrom": [[7.868, 2.492, 10.118], [5.072, 6.774, 6.655], [5.926, 4.434, 9.69], [4.174, 6.177, 10.733], [5.788, 9.258, 15.386], [7.881, 7.636, 6.318], [1.552, 8.604, 6.661], [7.654, 7.99, 10.977], [4.351, 4.892, 9.768], [4.148, 9.952, 6.493], [4.301, 3.804, 13.872], [5.346, 9.14, 10.359], [2.979, 3.093, 6.562], [2.98, 7.092, 15.611], [3.766, 5.393, 8.385], [9.77, 1.144, 8.75], [4.413, 2.364, 6.794], [4.652, 9.239, 11.825], [8.202, 1.289, 9.154], [4.971, 7.742, 12.586], [1.189, 4.68, 8.144], [5.832, 3.13, 6.486], [3.024, 9.311, 11.701], [2.469, 7.542, 7.525], [9.342, 5.638, 5.597], [4.137, 6.364, 12.307], [4.048, 2.448, 11.339], [9.357, 4.074, 6.044], [6.7, 7.83, 8.51], [0.802, 9.751, 7.524], [0.991, 6.676, 10.019], [0.252, 5.694, 9.005], [4.373, 0.968, 5.946], [9.897, 6.681, 8.005], [2.63, 5.498, 6.062], [0.558, 9.397, 12.704], [3.447, 0.871, 8.947], [5.67, 2.595, 11.499], [0.826, 9.904, 10.174], [4.962, 5.098, 12.994], [10.177, 3.47, 12.142], [7.42, 2.819, 6.766], [1.883, 1.278, 8.764], [7.661, 4.447, 11.698], [0.444, 3.66, 5.956], [4.423, 2.023, 8.382], [1.805, 4.212, 6.688], [0.62, 0.262, 8.763], [5.26, 2.993, 14.835], [3.784, 10.035, 8.086], [9.432, 7.019, 6.465], [6.34, 7.835, 6.932], [8.053, 0.173, 15.86], [9.648, 4.908, 9.954], [6.861, 8.813, 9.85], [2.681, 6.456, 12.992], [8.34, 2.939, 5.358], [7.462, 1.465, 7.699], [5.298, 10.36, 12.735], [3.763, 1.035, 10.554], [2.378, 6.03, 14.532], [9.336, 4.653, 11.54], [10.51, 4.75, 15.68], [3.541, 6.37, 7.11], [8.438, 3.956, 7.442], [7.682, 10.273, 9.627], [2.795, 9.296, 5.788], [6.757, 3.5, 10.74], [5.598, 9.187, 6.368], [1.552, 1.191, 11.997], [0.24, 7.899, 5.921], [1.605, 10.121, 11.7], [8.02, 2.457, 22.941], [3.328, 1.426, 16.264], [2.574, 5.822, 20.824], [0.945, 1.663, 18.252], [8.019, 9.458, 22.942], [4.181, 0.704, 23.438], [6.636, 4.258, 21.074], [1.516, 5.953, 24.534], [8.063, 0.706, 24.898], [10.548, 5.955, 23.14], [10.547, 2.454, 23.142], [1.358, 1.535, 16.371], [2.81, 4.203, 24.91], [1.516, 2.453, 24.534], [8.489, 8.674, 13.752], [1.084, 9.328, 19.611], [1.475, 0.925, 20.914], [8.063, 4.205, 24.897], [6.77, 2.452, 24.528], [4.0, 4.187, 21.302], [9.433, 4.204, 23.426], [2.787, 2.424, 20.854], [7.838, 9.407, 20.803], [5.146, 7.679, 19.606], [0.37, 0.703, 24.954], [3.264, 4.662, 14.832], [6.775, 0.705, 20.944], [5.623, 0.702, 24.959], [1.105, 9.896, 16.256], [9.107, 7.735, 21.188], [1.516, 9.452, 24.534], [0.369, 4.204, 24.956], [2.769, 5.956, 22.952], [9.156, 4.235, 21.27], [5.252, 2.462, 16.823], [3.866, 5.951, 19.312], [2.628, 9.622, 20.793], [10.546, 9.453, 23.143], [8.167, 1.357, 13.255], [6.541, 9.205, 19.12], [5.294, 9.453, 23.146], [6.77, 5.952, 24.527], [2.81, 0.706, 24.911], [5.623, 7.702, 24.959], [7.795, 2.532, 20.794], [9.433, 0.704, 23.426], [3.984, 0.676, 21.289], [2.768, 2.458, 22.951], [8.02, 5.957, 22.941], [7.822, 5.981, 20.837], [5.237, 7.848, 17.475], [2.811, 7.705, 24.908], [4.182, 7.703, 23.437], [1.111, 6.338, 19.706], [5.216, 4.261, 19.613], [5.623, 4.203, 24.959], [8.062, 7.704, 24.896], [3.896, 2.497, 19.159], [10.371, 0.6, 19.652], [6.965, 9.317, 17.064], [0.369, 7.702, 24.956], [5.294, 2.453, 23.146], [8.864, 5.848, 19.13], [6.77, 9.452, 24.528], [9.434, 7.703, 23.426], [5.026, 4.381, 17.43], [3.615, 7.745, 21.196], [6.505, 7.703, 21.111], [5.294, 5.952, 23.145], [4.181, 4.203, 23.438], [2.768, 9.459, 22.952], [1.582, 3.98, 20.69], [6.982, -0.3, 13.882], [5.59, 0.511, 17.405], [3.531, 2.812, 12.842], [6.409, 2.671, 19.12], [10.023, 7.909, 11.22], [6.423, 6.072, 15.359], [10.151, 5.608, 16.998], [7.195, 2.92, 16.597], [0.918, 3.507, 16.173], [9.779, 9.487, 15.259], [3.509, 3.662, 10.395], [8.431, 2.216, 15.175], [10.217, 1.579, 12.793], [10.208, 7.739, 18.564], [0.821, 5.734, 14.655], [5.297, 0.715, 19.509], [4.655, 6.145, 16.438], [9.156, 2.289, 19.355], [3.688, 9.533, 16.526], [8.579, 8.16, 16.702], [7.331, 6.646, 13.364], [9.247, 0.593, 21.345], [9.43, 6.024, 12.409], [9.078, 4.282, 15.065], [3.872, 9.485, 19.185], [7.68, 5.221, 17.106], [10.386, 1.306, 14.883], [8.986, 9.753, 19.072], [6.375, 5.979, 19.193], [10.527, 4.161, 19.083]]}, "run_times": ["melt and quench of 2 cells with the learned potential PET-MAD, 64 runs (174 atoms): 2,218 to 4,965 s each on 4 vCPUs (AMD EPYC, Intel Xeon).", "r²SCAN relaxation, 128 runs (174 atoms): 149 to 1,180 s each on 16 vCPUs (AMD EPYC, Intel Xeon).", "HSE06 single point, 4 runs (174 atoms): 470 to 795 s each on 16 vCPUs (AMD EPYC, Intel Xeon)."]}